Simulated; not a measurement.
{"step": "Mo((CH3)3CN)2(N(CH3)2)2* + H* → Mo((CH3)3CN)2(N(CH3)2)* + HN(CH3)2*", "face": "Mo(110)", "about": "Part of a network of reactions for the thermal atomic layer deposition of Mo on itself. The slab was cut from the crystal at rev-vdW-DF2's lattice (a = 3.149 Å), and is 6.7 Å thick, with its lowest 50% of atoms held. In rev-vdW-DF2's tests of this slab with Cl, CO and an adatom, a finer k-mesh than the energies' moved an energy of adsorption by up to 0.03 eV (1.5%), a wider cell (where the site was the same) by 0.02 eV (0.8%), and more held layers by 0.02 eV (0.9%), where the percentages are of those energies' mean size. ", "method": "Plane-wave PAW DFT in our DFT code. rev-vdW-DF2 made the structures and vibrations, from starts that learned potentials proposed, and r²SCAN+rVV10, optB88-vdW and RPBE are single points on those structures. optB88-vdW is close kin to rev-vdW-DF2, so their agreement shows little, and RPBE has no dispersion, so it binds large fragments too weakly. A star marks what is adsorbed. Each fragment is alone in its cell on a clean face, where a film that grows is crowded and rough. Energies are electronic, with no zero-point energy unless they say so. The slab is Mo100, with its lowest 50 atoms held, in a cell of 1.75 nm² by 25 Å, with a dipole correction. Its k-mesh is 2×2 shifted for structures and 3×3 for energies, which are extrapolated from a Gaussian smearing of 0.2 eV. Each energy had a search for lower electronic states. rev-vdW-DF2's also tested for a magnet, and the other methods have spin only where it found one. Wavenumbers are with the slab held still, so by the reduced mass the stretch of a bond to one of its atoms is too low, by up to about half where that atom is much the lighter. Reactants and products are each at their lowest found, and apart, from runs that aren't among those timed here. For a metal complex that any cycle doses, a whole silane, H2, O2, O3 and N2O, that is only among the forms in which it lands from the gas. Atoms count as bonded within 1.22 times the sum of their covalent radii plus 0.1 Å, and hollows of different stacking aren't told apart.", "search": "The learned potential PET-MAD began 36 scans and 80 guesses with the bonds half made, and refined the lowest. Another learned potential climbed from 32 copies of the lowest tops. DFT tried 1 of the lowest paths, and a lower one may exist. Moves between sites and conformers are taken to be faster than the step. One calculator jumped between all these structures, which is the likely cause of any warning on its trajectory's energy.", "known_errors": ["Against 15 barriers of small molecules on Ru, Rh, Ir and NiAl, derived from measurements (three are those of functionals that match molecular beams, one of them RPBE), the mean absolute error was 0.41 eV (46% of the mean size) in rev-vdW-DF2, 0.50 (55%) in r²SCAN+rVV10, 0.35 (39%) in optB88-vdW and 0.16 (18%) in RPBE. On average rev-vdW-DF2 put the 7 from the gas 0.56 eV (77%) too low, the 5 splittings on the surface 0.29 eV (31%) too low and the 3 recombinations 0.28 eV (22%) too high. In rev-vdW-DF2, 29 differences between them of over 0.2 eV (0.87 on average) were 58% off, and 86% had the right sign. So rev-vdW-DF2 missed our pass mark (0.2 eV and 25%, with differences under 50% off and 85% right in sign). RPBE met it. Trends between faces are barely tested. No measured case had a halogen, a precursor or a large ligand, or was on Mo or a silicide.", "In all 26 whole reactions that were checked against tabulated enthalpies (of metal halides, carbonyls and RuO₄), all four methods put the way from the gaseous precursor to the film too far uphill, by a mean 1.6 to 1.9 eV a molecule (47% to 57% of the mean size). Their spread doesn't show this error, and how it's shared among the steps is unknown.", "A random 162 steps were searched again on PET-MAD alone, about three times as hard and from another seed. In rev-vdW-DF2 its top was over 0.1 eV lower (about 14% of a typical barrier) in 24, and that much higher in 11. Only 10 of the lower ones were converged saddles that lead to the products, and those were at most 0.5 eV lower.", "As a test of the program alone, VASP made r²SCAN+rVV10 single points on the same structures for 1099 steps of smaller fragments without spin. Its barriers differed from our DFT code's by a mean 0.004 eV (0.6% of their mean size), and by at most 0.03."], "outcome": "On the lowest proposed path DFT couldn't converge this step's saddle, so the barrier is only an estimate, which may be too high or too low. The top is no stationary point: DFT relaxed it with its reacting coordinates held where PET-MAD's path was highest, and with springs on any other bond within the adsorbate that was about to part. ", "reaction_energy_eV": {"rev-vdW-DF2": -0.3, "r²SCAN+rVV10": -0.33, "optB88-vdW": -0.25, "RPBE": -0.67, "range": "0.42 eV, 108% of their mean size (0.08 eV without RPBE)", "signs": "agree"}, "in_rev-vdW-DF2": {"apart": {"Mo((CH3)3CN)2(N(CH3)2)2*": "Mo to 4 Mo; N to 1 Mo (×4)", "H*": "H to 3 Mo", "Mo((CH3)3CN)2(N(CH3)2)*": "Mo to 4 Mo; N to 2 Mo (×2); N to 1 Mo", "HN(CH3)2*": "N to 1 Mo"}, "at_the_top": {"bonds_to_the_slab_Å": {"Mo1–Mo(s)": [2.61, 2.82, 2.82, 2.84], "N15–Mo(s)": [2.02], "N29–Mo(s)": [2.02], "N34–Mo(s)": [2.2], "H40–Mo(s)": [2.1], "N43–Mo(s)": [2.15, 2.53], "H48–Mo(s)": [1.78, 1.89]}, "own_bonds_Å": {"C2–C6": 1.54, "C6–C7": 1.54, "C6–C11": 1.53, "Mo1–N15": 2.0, "C6–N15": 1.48, "C16–C20": 1.54, "C20–C21": 1.54, "C20–C25": 1.54, "Mo1–N29": 2.01, "C20–N29": 1.48, "Mo1–N34": 2.13, "C30–N34": 1.47, "N34–C35": 1.46, "C39–N43": 1.46, "N43–C44": 1.48}, "bader_charge_e": -1.95, "bader_charges_e": {"Mo1": 1.07, "C2": 0.02, "C6": 0.36, "C7": 0.01, "C11": 0.02, "N15": -1.14, "C16": 0.02, "C20": 0.36, "C21": 0.02, "C25": 0.01, "N29": -1.14, "C30": 0.28, "N34": -1.09, "C35": 0.28, "C39": 0.31, "N43": -1.04, "C44": 0.29}, "work_function_eV": {"clean": 4.84, "with_it": 3.56}, "d_band_centre_of_the_bonded_atoms_when_clean_eV": -0.2, "largest_move_of_a_slab_atom_Å": 0.33}}, "notes": ["Whatever has over nine atoms other than H is in a wider cell than the rest. Each energy is taken against its own cell's clean slab."], "run_times": ["a search for a fragment's poses with the learned potential PET-MAD (147 atoms): 1,526 s on 16 vCPUs (AMD EPYC).", "a search for a step's saddles with the learned potential PET-MAD (148 atoms): 4,543 s on 16 vCPUs (AMD EPYC).", "rev-vdW-DF2 search for a saddle and its ends in our DFT code, with the learned potential PET-MAD choosing the steps (148 atoms): 6,811 s on 16 vCPUs (AMD EPYC).", "rev-vdW-DF2 relaxation of a slab in our DFT code (100 atoms): 112 s on 16 vCPUs (AMD EPYC).", "rev-vdW-DF2 single point on a slab in our DFT code, with a search for lower electronic states, 3 runs (100 to 148 atoms): 64 to 610 s each on 16 vCPUs (AMD EPYC).", "r²SCAN+rVV10 single point on a slab in our DFT code, with a search for lower electronic states, 2 runs (100 to 148 atoms): 253 to 286 s each on 16 vCPUs (AMD EPYC).", "optB88-vdW single point on a slab in our DFT code, with a search for lower electronic states, 2 runs (100 to 148 atoms): 78 to 108 s each on 16 vCPUs (AMD EPYC).", "RPBE single point on a slab in our DFT code, with a search for lower electronic states, 2 runs (100 to 148 atoms): 63 to 84 s each on 16 vCPUs (AMD EPYC).", "searches for saddles and their ends with a learned potential, and not DFT (148 atoms): 23 s on one shared H100.", "rev-vdW-DF2 force constants of an adsorbate by finite differences in our DFT code, 8 runs (148 atoms): 1,214 to 1,833 s each on 16 vCPUs (AMD EPYC)."]}